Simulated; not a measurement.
{"molecule": "SnF(OH)2", "what": "The cross section and rate for the ionisation of fluorodihydroxotin by electrons, with its polarisability, in the gas", "formula": "H2FO2Sn", "ligands": {"OH": "hydroxo"}, "about": "Each species is calculated as one molecule in vacuum, in its lowest form found. Molecules are chosen to fill series, and some have never been made.", "series": ["The ions of MF(OH)2, in the gas", "The ions of Sn(OH)2X, in the gas", "The ions of SnFX2, in the gas", "The ions of SnFₙ(OH)2, in the gas", "The ions of SnF₃₋ₙ(OH)ₙ, in the gas", "The ions of SnF(OH)ₙ, in the gas"], "method": {"structure": "The lowest form found of the neutral, a doublet, from starts that the learned potential OrbMol-v2 proposed. It was relaxed in ωB97X-D3(BJ), in PySCF.", "cross_section": "The binary-encounter-Bethe (BEB) model of Kim and Rudd (Phys. Rev. A 50, 3954), a formula with no fitted constant, on the binding and kinetic energies of Hartree–Fock orbitals from PySCF 2.15.1. Those are in def2-TZVP. The level with the largest share (93%) of the orbital that ωB97X-D3(BJ)'s ion lacks is moved to ωB97M-V's vertical ionisation energy, as is any that lies above that, and the others keep Hartree–Fock's energies, which are often too deep. The rates depend strongly on those levels, so they're rougher than the peak. It's the total over all the ions that a collision gives, but leaves out excitation followed by autoionisation. Orbitals of like energies are listed together. Atoms beyond Ne have that basis uncontracted, and SBKJC core potentials, after Huo and Kim (Chem. Phys. Lett. 319, 576). Ionisation from those cores is left out.", "on_G₀W₀'s_levels": "The same sum, on ωB97X-D3(BJ)'s orbitals in that basis, with their binding energies from PySCF's G₀W₀ (density-fitted, by analytic continuation), and with no level moved. Each estimates a band of the photoelectron spectrum, without spin–orbit coupling, though beyond about 20 eV a real band often breaks up into satellites. Levels that DFT puts deeper than 40 eV only keep DFT's energies, and are marked so. A level's make-up is Löwdin's, in the free atoms' orbitals. Each spin has levels of its own, which only roughly stand for the ion's multiplets.", "dipole_and_polarisability": "ωB97M-V without its VV10 term, in PySCF, with all electrons in x2c-TZVPPall and diffuse functions. The polarisability is the electronic part alone, from the dipole in small static fields."}, "checks_against_measurements": ["On 13 measured peak cross sections of main-group molecules (etchants, CO2 and halides of Si, Ga, Ge and Sn), BEB on Hartree–Fock's levels is off by a mean of 1.54 Å² (20.6%), and it misses the limits that were set beforehand (20% in values, 50% in their differences, and 85% of those with the right sign). Its mean signed error is -9.8%, and its largest is 3.71 Å². Its differences between related molecules are 38% off, and 10 of the 11 that are clearly not zero have the right sign. On those 13, BEB on G₀W₀'s levels is off by 22.7%, and misses the limits too. On 7 more (alcohols, oxides of nitrogen and C2H2), which are too few to judge, the two are off by 12.5% and 20.6%, or 16.1% and 19.5% with a rough value for SiMe4.", "The rates, and the cross sections away from the peak, aren't checked.", "On 240 measured photoelectron bands up to 20 eV, of 50 small closed-shell molecules with no metal (matched in order), G₀W₀ is off by a mean of 0.24 eV (1.6%) and at most 1.0 eV, which passes the limit of 3% that was set beforehand. On 58 measured first bands of closed shells, many with heavy atoms, G₀W₀ is off by a mean of 0.15 eV (1.3%) and at most 0.5 eV, which passes the limit of 3% that was set beforehand. Radicals' aren't checked.", "On 16 measured polarisabilities (of hydrides, halides, three metallocenes and OsO4), ωB97M-V is off by a mean of 0.31 Å³ (3.6%), which passes the limit of 6% that was set beforehand, as do its trends. It had no case like this one, so this counts as unchecked."], "vertical_ionisation_energy_eV": {"ωB97M-V": 9.68, "PBE0-D3(BJ)": 9.63, "r²SCAN-D4": 9.54, "B2GP-PLYP-D3(BJ)": 9.6, "CCSD(T)": 9.57}, "Hartree–Fock_orbitals_[binding_eV,kinetic_eV,electrons]": [[10.8, 32.1, 1, "moved to the ionisation energy"], [13.4, 54.9, 1], [13.9, 57.7, 3], [14.3, 60.3, 2], [15.0, 60.4, 1], [15.5, 58.7, 1], [16.6, 78.7, 4], [17.5, 64.2, 1], [17.7, 53.6, 2], [18.1, 63.8, 1], [19.4, 43.9, 1], [20.1, 43.2, 1], [35.6, 72.0, 3], [36.3, 71.9, 1], [41.2, 104.1, 2], [559.7, 794.5, 4], [714.2, 1013.5, 2]], "BEB_cross_section_Å²": {"10 eV": 0.0218, "12 eV": 0.168, "15 eV": 0.5, "20 eV": 1.79, "30 eV": 4.2, "50 eV": 6.47, "70 eV": 7.27, "100 eV": 7.45, "200 eV": 6.39, "500 eV": 4.0, "1000 eV": 2.49}, "its_peak": {"eV": 92, "Å²": 7.46}, "BEB_rate_coefficient_for_Maxwellian_electrons_m³_per_s": {"kT = 2 eV": {"value": 9.7e-17, "with_the_methods'_highest_and_lowest_ionisation_energies": [9.7e-17, 1e-16]}, "kT = 3 eV": {"value": 8.7e-16, "with_the_methods'_highest_and_lowest_ionisation_energies": [8.7e-16, 9.1e-16]}, "kT = 5 eV": {"value": 6.6e-15, "with_the_methods'_highest_and_lowest_ionisation_energies": [6.6e-15, 6.8e-15]}, "kT = 10 eV": {"value": 4.1e-14, "with_the_methods'_highest_and_lowest_ionisation_energies": [4.1e-14, 4.1e-14]}}, "on_G₀W₀'s_levels": {"G₀W₀_levels_[binding_eV,kinetic_eV,electrons,make-up]": [[9.9, 40.0, 1, "33% O 2p, 33% Sn 5s"], [11.9, 59.8, 1, "98% O 2p"], [12.3, 60.1, 2, "92% O 2p"], [12.6, 61.9, 2, "80% O 2p"], [13.1, 65.3, 2, "65% O 2p, 26% F 2p"], [13.7, 63.3, 1, "56% O 2p, 29% F 2p"], [14.4, 74.7, 4, "81% F 2p"], [15.8, 62.8, 1, "52% F 2p, 25% O 2p"], [16.2, 61.6, 1, "47% F 2p, 27% O 2p"], [16.4, 55.4, 2, "74% O 2p"], [18.3, 41.2, 2, "56% O 2p, 24% Sn 5s"], [30.6, 72.7, 3, "75% O 2s"], [31.1, 72.0, 1, "73% O 2s"], [35.1, 104.5, 2, "91% F 2s"], [523.2, 793.9, 4, "100% O 1s", "DFT's"], [672.5, 1012.9, 2, "100% F 1s", "DFT's"]], "BEB_cross_section_Å²": {"10 eV": 0.00689, "12 eV": 0.131, "15 eV": 0.812, "20 eV": 2.57, "30 eV": 5.25, "50 eV": 7.77, "70 eV": 8.58, "100 eV": 8.7, "200 eV": 7.37, "500 eV": 4.57, "1000 eV": 2.83}, "its_peak": {"eV": 88, "Å²": 8.73}, "BEB_rate_coefficient_for_Maxwellian_electrons_m³_per_s": {"kT = 2 eV": 1.2e-16, "kT = 3 eV": 1.2e-15, "kT = 5 eV": 9e-15, "kT = 10 eV": 5.2e-14}, "agreement": "Its first level, at 9.88 eV, is 2% above ωB97M-V's vertical ionisation energy. Its peak is 17% above that on Hartree–Fock's levels, and its rate at kT = 3 eV is 37% above theirs."}, "in_ωB97M-V": {"dipole_moment_D": 2.35, "mean_polarisability_Å³": 7.32}, "atoms_in_ωB97X-D3(BJ)_Å": "Sn 0.000 0.000 0.000; F 1.250 1.473 -0.141; O 0.238 -0.756 1.789; H 0.306 -0.084 2.477; O 0.654 -1.393 -1.208; H 0.956 -1.046 -2.055", "run_times": ["ωB97X-D3(BJ) relaxations of a neutral species, with its vibrations, and its single points in four functionals and with spin–orbit coupling, and its ions at that structure, its Hartree–Fock orbitals and its dipole in small fields, in PySCF (6 atoms): 554 s on 4 vCPUs (AMD EPYC).", "ωB97X-D3(BJ) single points of a neutral and its cation, with the neutral's Hartree–Fock orbitals and G0W0 levels, in PySCF (6 atoms): 53 s on 4 vCPUs (Intel Xeon)."]}